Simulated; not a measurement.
{"subject": "A step of wet etching: the Si–Ge bond of SiH₂(GeH₃)–GeH₃, attacked in water by HF, with 1 further water molecule", "context": "The cluster is a free molecule that stands for one site of SiGe, with no lattice to hold it. The etchant is met in dilute HF. Clusters and etchants are crossed systematically, so this needn't be a workable etch, and one step's rate isn't a film's etch rate.", "cluster_smiles": "[GeH3][SiH2:1][GeH3:2]", "etchant_smiles": "[FH:3]", "numbered_atoms": "1 is the centre, 2 leaves it, and 3 or an atom like it attacks. Protons on N, O, S and halogens are free to move, so the names are of the starting forms.", "total_charge": 0, "method": {"search": "A learned potential (OrbMol-v2), with a correction for the solvent that we fitted to DFT, searched at random for the complexes, intermediates and saddles, with protons passing directly or by way of the other molecules. It kept only paths on which the named etchant breaks the named bond, though a water may bind the centre too, and which leave the cluster's other bonds whole. So an attack by another of the molecules, on another bond or on a capping group may be faster. Most of that search ran on a quicker network that we taught to copy the potential, which then refined the lowest. All structures are closed shells, so no path by way of radicals, or of the solid's own electrons and holes, was searched.", "structures_and_vibrations": "B3LYP-D4 in PySCF, in a C-PCM continuum of water with SMD's radii (but at least 2 Å for metals), then converged the lowest candidates, followed each saddle downhill to both its ends by relaxations in short steps, and gave the vibrations, by differences of its forces. Its basis is def2-SVP on H to F, and def2-TZVP on heavier atoms without the main groups' f functions, with diffuse functions on N, chalcogens and halogens. Every structure, vibration and energy here is from DFT or beyond. ", "energies": "Final energies are single points by PySCF, in the def2-TZVPD basis with density fitting, in SMD's continuum of water at 25 °C, with SMD18's radii for Br and I and at least 2 Å for each metal. Elements past Kr have def2's scalar-relativistic core potentials, and there is no other relativity, no spin–orbit coupling and no counterpoise correction. The second continuum is C-PCM, with 1.2 times the van der Waals radii (1.32 Å for H, and at least 2.4 Å for metals) and no surface tensions. The values in a vacuum are on the same structures. There most ions with two or more negative charges don't bind their last electrons, which only the basis holds in. CCSD(T) is a composite estimate of its basis limit in a vacuum, with ωB97M-V's solvation energy added: Hartree–Fock in quadruple zeta, MP2's correlation extrapolated from triple and quadruple zeta (both by PySCF), and Psi4's DLPNO-CCSD(T) less its local MP2 in triple zeta, with its normal cut-offs, but for a tight one on pairs and looser ones on triples. The bases are jun-cc-pV(n+d)Z for H, B to F and Al to Cl, cc-pwCVnZ for the d block, and aug-cc-pwCVnZ less its highest diffuse shell for the heavier p block, with core potentials from Cu on. The d block's outer cores and the heavier p block's d shells are correlated, and other cores are frozen. On 14 small reactions of ours, the local approximation was 0.014 eV (0.6% of their mean size) from canonical CCSD(T) on average, and at most 0.04 eV (3%), and bound every complex a little too weakly.", "charges_and_bond_orders": "Charges, Wiberg's bond orders (both in intrinsic atomic orbitals) and frontier levels are ωB97M-V's in SMD. Atoms are numbered by their lines in that point's own structure, and angles are in degrees.", "free_energies": "A free energy adds to each method's energy the zero-point and thermal terms of a rigid rotor and harmonic oscillator, with Grimme's free-rotor entropy for soft modes, at 1 mol/L. Each state is the lowest arrangement that was found for it, with no symmetry number or entropy of conformers, so values are for one bond. Changes of conformer and of hydrogen bonds, the moves of protons away from an intermediate's centre or within the reactants' and products' complexes, and a metal's uptake of water are all taken to be fast.", "barriers_and_rates": "The barrier is the largest rise in free energy along the path, from the separate reactants, their complex, or any intermediate that is reached before that rise's top. B3LYP-D4, with estimated thermal terms, judges which minima off the path are so reached. But where such a minimum seemed deep enough to raise the barrier, and its way in lay within about 30 kJ/mol of that top, ωB97M-V at 25 °C settles it for all methods. Every method's barrier is along the path that is lowest by ωB97M-V, which needn't be its own lowest. Rates are Eyring's, with no tunnelling or recrossing. The continuum is that of pure water at 25 °C at every temperature, which is a rough stand-in for a hot or concentrated bath, and its own entropy is counted in the energy. Bringing molecules together costs a gas's entropy here, so a barrier from the separate reactants probably grows too fast with temperature, by roughly 15 kJ/mol in 100 K, and these rates give no reliable activation energy."}, "known_errors": "These calculations missed their check against measurements, in every method. On 31 measured rates of molecules in water, ωB97M-V's barriers are 13 kJ/mol (17%) off on average, which is over a hundredfold in rate. It orders 49 of 53 clearly different pairs of molecules' rates rightly, but its differences are about as far off as the measured ones are large. Against 19 etch rates of Si, Ge and their compounds, each taken as one site's barrier, it's 27 kJ/mol (30%) off, and orders only 16 of 21 clear pairs rightly, so it doesn't predict selectivities. Its 22 activation energies are 30 kJ/mol (51%) too low on average. No molecule tested an oxidation, fluoride's attack on Si, or any bond of Si or Ge but Si–O, and nothing tested HfO₂, ZrO₂, a low-k film or any III–V compound but AlN. For bonds of Ge, ωB97M-V rightly makes SiGe slower than Si in TMAH, but with a barrier 40 kJ/mol (46%) too high. That of Ge in H₂O₂ is 57 (83%) too high, which wrongly makes it slower than Si there, though it really etches far faster. In our own tests, three new searches in place of the one, with an earlier and less thorough way of following them up, moved 102 barriers by 4 kJ/mol (6%) on average, 13 of them by over 10, and by at most 26. Converging and vibrating the structures again in a triple-zeta basis on every atom moved 21 smaller cases' barriers by 1.2 kJ/mol (1.4%) on average, and by at most 4. The forces leave out the grid's response. Adding it, on a finer grid, moved 34 structures' free energies by 0.3 kJ/mol on average (0.4% of a typical barrier), and by at most 3.", "separate_reactants": {"about": "The zero of every level is the cluster alone at 1 mol/L, and the etchant together with its waters at 1 mol/L, each in the continuum.", "cluster": {"centre": "Si2", "centre's_charge": 0.28, "centre's_neighbours": [{"atoms": "Si2–Ge3", "group": "GeH₃, which leaves", "length_ang": 2.39, "bond_order": 1.0, "charge": 0.23}, {"atoms": "Si2–Ge1", "group": "GeH₃", "length_ang": 2.391, "bond_order": 1.0, "charge": 0.23, "angle_from_the_leaving_atom": 111}, {"atoms": "Si2–H7", "group": "H", "length_ang": 1.488, "bond_order": 0.96, "charge": -0.12, "angle_from_the_leaving_atom": 110}, {"atoms": "Si2–H8", "group": "H", "length_ang": 1.488, "bond_order": 0.96, "charge": -0.12, "angle_from_the_leaving_atom": 109}], "highest_filled_eV": -9.557, "lowest_empty_eV": 1.316}, "etchant_with_its_waters": {"molecules": "HF + H₂O", "highest_filled_eV": -12.33}}, "mechanism": "associative: the centre takes a new group, and the bond breaks afterwards", "lowest_path_found": [{"point": "the reactants' complex", "molecules": "Ge₂SiH₈ + HF + H₂O", "free_energy_at_25_C_kJ_per_mol": {"ωB97M-V": 28.1, "PBE0-D3(BJ)": 25.8, "r²SCAN-D4": 28.2, "LC-ωPBE-D3(BJ)": 27.8, "CCSD(T)": 29.4, "ωB97M-V in C-PCM": 38.2}, "energy_without_thermal_terms_by_ωB97M-V_kJ_per_mol": -13.5, "centre": "Si2", "centre's_charge": 0.28, "centre's_neighbours": [{"atoms": "Si2–Ge3", "group": "GeH₃, which leaves", "length_ang": 2.39, "bond_order": 1.0, "charge": 0.24}, {"atoms": "Si2–Ge1", "group": "GeH₃", "length_ang": 2.39, "bond_order": 1.0, "charge": 0.24, "angle_from_the_leaving_atom": 111}, {"atoms": "Si2–H9", "group": "H", "length_ang": 1.489, "bond_order": 0.96, "charge": -0.11, "angle_from_the_leaving_atom": 109}, {"atoms": "Si2–H10", "group": "H", "length_ang": 1.487, "bond_order": 0.96, "charge": -0.12, "angle_from_the_leaving_atom": 110}], "imaginary_modes_counted_as_real_per_cm": ["18i"]}, {"point": "held point 1", "what": "No clearly lower saddle was found for this part, in which Si2–F4 forms, while H16 moves from F4 to O5. So B3LYP-D4 held that bond at a series of lengths, and relaxed each structure from its neighbour, starting from an arrangement that the learned potential had searched for. All of that scan lies under a minimum with the bond whole, in another arrangement, so this is that minimum, with the bond held. Any barrier between the two arrangements isn't counted.", "scan's_lengths_ang": [1.78, 1.9, 2.06, 2.22, 2.38], "scan's_B3LYP-D4_energies_above_a_minimum_with_the_bond_whole_kJ_per_mol": [-23.7, -33.1, -46.2, -61.4, -74.1], "free_energy_at_25_C_kJ_per_mol": {"ωB97M-V": 128.0, "PBE0-D3(BJ)": 129.5, "r²SCAN-D4": 124.8, "LC-ωPBE-D3(BJ)": 144.0, "CCSD(T)": 138.8, "ωB97M-V in C-PCM": 155.5}, "energy_without_thermal_terms_by_ωB97M-V_kJ_per_mol": 83.0, "note": "By ωB97M-V, with the thermal terms, it lies under a neighbouring minimum, and so is no barrier from that side.", "centre": "Si2", "centre's_charge": 0.72, "centre's_neighbours": [{"atoms": "Si2–Ge3", "group": "GeH₃, which leaves", "length_ang": 2.669, "bond_order": 0.62, "charge": -0.03}, {"atoms": "Si2–Ge1", "group": "GeH₃", "length_ang": 2.393, "bond_order": 0.95, "charge": 0.19, "angle_from_the_leaving_atom": 89}, {"atoms": "Si2–F4", "group": "F", "length_ang": 1.744, "bond_order": 0.4, "charge": -0.69, "hydrogen_bonds_accepted": 0, "angle_from_the_leaving_atom": 176}, {"atoms": "Si2–H9", "group": "H", "length_ang": 1.486, "bond_order": 0.9, "charge": -0.17, "angle_from_the_leaving_atom": 85}, {"atoms": "Si2–H10", "group": "H", "length_ang": 1.487, "bond_order": 0.9, "charge": -0.18, "angle_from_the_leaving_atom": 84}]}, {"point": "intermediate 1", "what": "an adduct", "molecules": "Ge₂SiH₈F⁻ + H₃O⁺", "free_energy_at_25_C_kJ_per_mol": {"ωB97M-V": 130.6, "PBE0-D3(BJ)": 132.1, "r²SCAN-D4": 127.4, "LC-ωPBE-D3(BJ)": 146.7, "CCSD(T)": 141.5, "ωB97M-V in C-PCM": 158.2}, "energy_without_thermal_terms_by_ωB97M-V_kJ_per_mol": 83.0, "centre": "Si2", "centre's_charge": 0.72, "centre's_neighbours": [{"atoms": "Si2–Ge3", "group": "GeH₃, which leaves", "length_ang": 2.669, "bond_order": 0.62, "charge": -0.03}, {"atoms": "Si2–Ge1", "group": "GeH₃", "length_ang": 2.393, "bond_order": 0.95, "charge": 0.19, "angle_from_the_leaving_atom": 89}, {"atoms": "Si2–F4", "group": "F", "length_ang": 1.744, "bond_order": 0.4, "charge": -0.69, "hydrogen_bonds_accepted": 0, "angle_from_the_leaving_atom": 176}, {"atoms": "Si2–H9", "group": "H", "length_ang": 1.486, "bond_order": 0.9, "charge": -0.17, "angle_from_the_leaving_atom": 85}, {"atoms": "Si2–H10", "group": "H", "length_ang": 1.487, "bond_order": 0.9, "charge": -0.18, "angle_from_the_leaving_atom": 84}]}, {"point": "saddle 1", "what": "Between the two ends of its descents, Si2–Ge3 breaks and H15 moves from O5 to Ge3.", "unstable_mode_per_cm": "291i", "that_mode_mostly_changes": ["Ge3–H15", "Si2–Ge3"], "free_energy_at_25_C_kJ_per_mol": {"ωB97M-V": 133.9, "PBE0-D3(BJ)": 139.1, "r²SCAN-D4": 133.3, "LC-ωPBE-D3(BJ)": 153.2, "CCSD(T)": 145.7, "ωB97M-V in C-PCM": 161.7}, "energy_without_thermal_terms_by_ωB97M-V_kJ_per_mol": 90.5, "centre": "Si2", "centre's_charge": 0.8, "centre's_neighbours": [{"atoms": "Si2–Ge3", "group": "GeH₃, which leaves", "length_ang": 2.903, "bond_order": 0.42, "charge": -0.23}, {"atoms": "Si2–Ge1", "group": "GeH₃", "length_ang": 2.385, "bond_order": 0.97, "charge": 0.2, "angle_from_the_leaving_atom": 87}, {"atoms": "Si2–F4", "group": "F", "length_ang": 1.705, "bond_order": 0.46, "charge": -0.66, "hydrogen_bonds_accepted": 0, "angle_from_the_leaving_atom": 172}, {"atoms": "Si2–H9", "group": "H", "length_ang": 1.479, "bond_order": 0.91, "charge": -0.17, "angle_from_the_leaving_atom": 84}, {"atoms": "Si2–H10", "group": "H", "length_ang": 1.481, "bond_order": 0.91, "charge": -0.16, "angle_from_the_leaving_atom": 75}], "other_changing_bonds": [{"atoms": "Ge3–H15", "length_ang": 2.328, "bond_order": 0.08}]}, {"point": "the products' complex", "molecules": "GeSiH₅F + GeH₄ + H₂O", "free_energy_at_25_C_kJ_per_mol": {"ωB97M-V": -49.2, "PBE0-D3(BJ)": -25.3, "r²SCAN-D4": -37.3, "LC-ωPBE-D3(BJ)": -37.8, "CCSD(T)": -40.1, "ωB97M-V in C-PCM": -45.8}, "energy_without_thermal_terms_by_ωB97M-V_kJ_per_mol": -79.4, "centre": "Si2", "centre's_charge": 0.94, "centre's_neighbours": [{"atoms": "Si2–Ge3", "group": "GeH₄, which leaves", "length_ang": 4.439, "bond_order": 0, "charge": 0.39}, {"atoms": "Si2–Ge1", "group": "GeH₃", "length_ang": 2.389, "bond_order": 0.97, "charge": 0.19}, {"atoms": "Si2–F4", "group": "F", "length_ang": 1.663, "bond_order": 0.55, "charge": -0.62, "hydrogen_bonds_accepted": 0}, {"atoms": "Si2–H9", "group": "H", "length_ang": 1.478, "bond_order": 0.92, "charge": -0.16}, {"atoms": "Si2–H10", "group": "H", "length_ang": 1.476, "bond_order": 0.92, "charge": -0.17}], "imaginary_modes_counted_as_real_per_cm": ["111i", "2i"]}], "barrier": {"at_25_C_kJ_per_mol": {"ωB97M-V": 133.9, "PBE0-D3(BJ)": 139.1, "r²SCAN-D4": 133.3, "LC-ωPBE-D3(BJ)": 153.2, "CCSD(T)": 145.7, "ωB97M-V in C-PCM": 161.7}, "range_over_the_methods_kJ_per_mol": 28.4, "that_range_as_percent_of_ωB97M-V's_barrier": 21, "by_ωB97M-V_it_runs": "from the separate reactants to saddle 1", "its_parts_by_ωB97M-V_kJ_per_mol": {"energy_in_a_vacuum": 186.3, "the_continuum": -95.7, "zero_point_energy": 4.1, "thermal_enthalpy": 2.2, "minus_T_times_entropy": 37.1}, "the_same_rise_by_the_structures'_B3LYP-D4_kJ_per_mol": 154.4}, "rates": [{"celsius": 25, "barrier_by_ωB97M-V_kJ_per_mol": 133.9, "log10_of_the_rate_per_second_with_1_mol_per_L_of_etchant": {"ωB97M-V": -10.7, "PBE0-D3(BJ)": -11.6, "r²SCAN-D4": -10.6, "LC-ωPBE-D3(BJ)": -14.0, "CCSD(T)": -12.7, "ωB97M-V in C-PCM": -15.5}, "log10_of_the_dilute_rate_constant_from_the_separate_reactants_by_ωB97M-V_L_per_mol_s": -10.7}, {"celsius": 80, "barrier_by_ωB97M-V_kJ_per_mol": 141.1, "log10_of_the_rate_per_second_with_1_mol_per_L_of_etchant": {"ωB97M-V": -8.0, "PBE0-D3(BJ)": -8.8, "r²SCAN-D4": -7.9, "LC-ωPBE-D3(BJ)": -10.9, "CCSD(T)": -9.8, "ωB97M-V in C-PCM": -12.1}}], "net_reaction": {"about": "That bond's reaction with the neutral reagent, between separate molecules in the continuum with no explicit water, each at 1 mol/L but for water, which is pure. Against eight measured equilibria, ωB97M-V's net reactions are 28 kJ/mol (109%) too favourable for the four in which HF replaces a borate's OH, and 6 (47%) off on average for the rest. Against the NBS tables (Wagman et al., J. Phys. Chem. Ref. Data 11, Suppl. 2, 1982), ωB97M-V in SMD hydrates a lone HF 14 kJ/mol (43%) too weakly, and a water 4 kJ/mol (16%) too strongly, which by itself makes the side with HF too high.", "smiles": "F + [GeH3][SiH2][GeH3] >> F[SiH2][GeH3] + [GeH4]", "free_energy_at_25_C_kJ_per_mol": {"ωB97M-V": -91.7, "PBE0-D3(BJ)": -72.5, "r²SCAN-D4": -87.4, "LC-ωPBE-D3(BJ)": -81.4, "CCSD(T)": -86.2, "ωB97M-V in C-PCM": -91.9}, "energy_without_thermal_terms_by_ωB97M-V_kJ_per_mol": -83.6}, "other_saddles_or_held_points": {"about": "These are the structures' own B3LYP-D4 energies, with no thermal terms, above the reactants' complex. None is on the paths above.", "list": [{"between": ["intermediate 1", "an intermediate with the bond broken and a new group on the centre"], "is_a_saddle": false, "energy_kJ_per_mol": 127.1, "changing_bonds_ang": ["Si–Ge 3.91"]}, {"between": ["the products' complex", "an intermediate with the bond broken and a new group on the centre"], "is_a_saddle": true, "energy_kJ_per_mol": 134.8, "changing_bonds_ang": ["Ge–H 2.30"]}, {"between": ["the reactants' complex", "an intermediate with the bond broken and a new group on the centre"], "is_a_saddle": true, "energy_kJ_per_mol": 141.6, "changing_bonds_ang": ["Si–Ge 2.90"]}]}, "starts_in_the_search": 33904, "doubts": ["Some of these results are doubtful; see the notes after them."], "series": ["Si–GeH₃, with H or GeH₃ on the centre, in which what changes is the number of GeH₃ groups on the centre", "Si(GeH₃)–GeH₃, with H or OH on the centre, in which what changes is the number of OH groups on the centre", "Si(GeH₃)–GeH₃, with H or F on the centre, in which what changes is the number of F groups on the centre", "MH₂ with two M′H₃ groups, one of which leaves, in which what changes is the elements M and M′", "SiH₂(GeH₃)–GeH₃ with each etchant"], "structures_ang": {"the separate cluster": ["Ge -1.961 -0.333 0.190", "Si 0.163 0.576 0.803", "Ge 1.845 -0.081 -0.761", "H -2.370 0.162 -1.212", "H -1.897 -1.874 0.157", "H -3.062 0.081 1.189", "H 0.534 0.108 2.167", "H 0.075 2.062 0.844", "H 1.973 -1.617 -0.805", "H 3.225 0.506 -0.394", "H 1.476 0.410 -2.177"], "the reactants' complex": ["Ge -0.747 -1.573 1.465", "Si -0.898 0.761 0.971", "Ge -1.480 1.130 -1.318", "F 3.391 1.133 0.201", "O 2.177 -0.576 -1.120", "H -2.072 -2.283 1.122", "H 0.373 -2.243 0.639", "H -0.439 -1.814 2.958", "H -1.940 1.374 1.840", "H 0.397 1.425 1.277", "H -0.423 0.521 -2.266", "H -2.835 0.468 -1.640", "H -1.587 2.636 -1.634", "H 2.887 0.458 -0.315", "H 1.451 -0.184 -1.635", "H 1.746 -1.232 -0.546"], "held point 1": ["Ge 1.435 1.416 -0.121", "Si -0.823 1.211 -0.887", "Ge -1.368 -0.273 1.264", "F -0.577 2.155 -2.332", "O 0.912 -2.371 -0.347", "H 2.150 0.034 -0.080", "H 1.509 1.950 1.328", "H 2.352 2.316 -0.991", "H -1.859 2.131 -0.350", "H -1.245 0.001 -1.643", "H -1.026 0.116 2.752", "H -2.874 -0.711 1.427", "H -0.749 -1.761 1.312", "H 1.497 -1.580 -0.443", "H 0.188 -2.110 0.325", "H 0.478 -2.524 -1.213"], "intermediate 1": ["Ge 1.435 1.416 -0.121", "Si -0.823 1.211 -0.887", "Ge -1.368 -0.273 1.264", "F -0.577 2.155 -2.332", "O 0.912 -2.371 -0.347", "H 2.150 0.034 -0.080", "H 1.509 1.950 1.328", "H 2.352 2.316 -0.991", "H -1.859 2.131 -0.350", "H -1.245 0.001 -1.643", "H -1.026 0.116 2.752", "H -2.874 -0.711 1.427", "H -0.749 -1.761 1.312", "H 1.497 -1.580 -0.443", "H 0.188 -2.110 0.325", "H 0.478 -2.524 -1.213"], "saddle 1": ["Ge 0.256 1.900 -0.680", "Si 1.355 -0.148 -1.216", "Ge -1.100 -1.479 -0.421", "F 2.803 0.488 -1.851", "O -0.013 -0.212 2.467", "H 1.055 3.149 -1.139", "H 0.065 2.058 0.849", "H -1.148 1.992 -1.315", "H 1.951 -0.945 -0.122", "H 0.919 -0.884 -2.425", "H -0.985 -2.995 -0.849", "H -1.874 -1.719 0.957", "H -2.348 -1.048 -1.284", "H 0.144 0.742 2.278", "H -0.355 -0.625 1.612", "H -0.725 -0.274 3.139"], "the products' complex": ["Ge 1.894 -0.101 -0.149", "Si 0.282 -1.335 -1.407", "Ge -1.528 0.407 2.253", "F 0.702 -2.926 -1.165", "O -0.557 1.084 -1.886", "H 2.852 0.637 -1.108", "H 1.234 0.951 0.761", "H 2.739 -1.045 0.735", "H 0.397 -1.196 -2.874", "H -1.112 -1.297 -0.923", "H -2.853 0.164 3.000", "H -1.817 1.154 0.939", "H -0.596 1.260 3.131", "H -0.857 -0.941 1.944", "H 0.120 1.711 -2.187", "H -0.899 1.473 -1.065"]}, "notes_on_the_results": {"doubts": ["For the products' complex: a further imaginary mode of 111i cm⁻¹ remained, though it was pushed along that mode and relaxed again."]}, "run_times": ["search by a learned potential (OrbMol-v2) plus a model of solvation, 6 runs (5 to 16 atoms): 15 to 1,042 s each on 16 vCPUs (AMD EPYC, Intel Xeon).", "convergence of saddles, with the descents to their ends, by B3LYP-D4 in C-PCM water, in PySCF, 16 runs (16 atoms): 305 to 1,203 s each on 4 vCPUs (AMD EPYC, Intel Xeon).", "relaxation of the lowest candidates by B3LYP-D4 in C-PCM water, in PySCF, 13 runs (2 to 16 atoms): 12 to 643 s each on 4 vCPUs (AMD EPYC, Intel Xeon).", "vibrations by B3LYP-D4 in C-PCM water, in PySCF, 7 runs (16 atoms): 135 to 407 s each on 16 vCPUs (AMD EPYC).", "def2-TZVPD single points in PySCF, in four functionals in SMD water, and in ωB97M-V also in C-PCM and a vacuum, 13 runs (2 to 16 atoms): 11 to 313 s each on 4 vCPUs (AMD EPYC, Intel Xeon).", "relaxed scan of a bond by B3LYP-D4 in C-PCM water, in PySCF (16 atoms): 245 s on 4 vCPUs (AMD EPYC).", "vibrations by B3LYP-D4 in C-PCM water, in PySCF, 5 runs (2 to 11 atoms): 7 to 201 s each on 4 vCPUs (AMD EPYC).", "search by a learned potential (OrbMol-v2) plus a model of solvation, 4 runs (2 to 8 atoms): 11 to 243 s each on 4 vCPUs (AMD EPYC)."]}